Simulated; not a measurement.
{"film": "amorphous In–Ga–Zn oxide (In:Ga:Zn = 10:1:1)", "defect": "an added O₂ molecule", "series": "O₂ molecules in amorphous In–Ga–Zn oxide (In:Ga:Zn = 10:1:1), from site to site", "method": "Plane-wave PAW DFT in our DFT code, at the one k-point (¼, ¼, ¼) and at the film's own fixed lattice. r²SCAN found the structures, with the middle of a smooth cutoff at 330 eV in the searches and then at 540 eV. HSE06, DD-PBE0 and HISS are single points at those structures, at 510 eV. DD-PBE0 has 1/ε∞ = 0.25 of exact exchange, by the film's calculated ε∞, and HISS is a double range-separated hybrid. An even number of electrons was relaxed without spin, and then tested for a lower magnetic state in r²SCAN, but not in the hybrids. \"HSE06, relaxed\" is no single point, but has each structure converged again in HSE06. At each charge DFT relaxed starting structures about the site. Where a first round of those gave a form of the wanted sort, with an even number of electrons, a learned potential proposed more. The lowest form of that sort was taken, which needn't be the lowest in the cell. Where hops were searched, it then settled, step by step, into any lower minimum that it reaches with its charge kept, either over less than 0.2 eV or, if that minimum is no hop away, by a way no higher than its lowest hop. The film wasn't annealed about it. The two added O stay bonded: as a molecule at 0, a superoxide at −1 and a peroxide at −2. Unlike other even forms, the molecule was relaxed with spin, as a triplet, and has to keep at least 1.4 of its spin of 2 on its own atoms. Two separate added O may lie lower, and so may the charge −4, as two oxide ions. The first starts lay within about 3.5 Å of the chosen O, and were followed wherever they relaxed to. No dispersion correction was added, which would lower a molecule's energy in the film. Its turning and rattling are treated as harmonic vibrations, which is crude in a wide void. A formation energy has the Fermi level at the same method's conduction edge, counts O from ½O₂ at rest, and has Kumagai and Oba's correction for a charge's images. A level (q/q′) is the Fermi level at which those charges' lowest forms tie. Unless they say otherwise, levels are counted from the same method's conduction edge in the perfect cell, with its atoms at rest, so a positive one is in the band. The valence edge is that cell's highest filled level, and a level under it means that the holes would rather be in the band. Two charges' forms may lie at different places, and what is calculated from both then includes the energy of that move. The edges are from a 2×2×2 mesh through Γ. Electrons that spread over more than a quarter of the atoms are the band's, and give no value. Atoms' charges and spins, lengths and harmonic wavenumbers are r²SCAN's, the last with all but the defect's own atoms held. A free energy adds the ideal gases, those atoms' modes and an O₂'s spin states, less the chosen O's three modes for each O of the film that those atoms include or replace, and no other change in the film's vibrations or edges. To see whether the glass itself had relaxed, each of r²SCAN's forms was undone and relaxed, which can miss a gain. A form one hop away wasn't, and may include one. It's the end of a hop that was recorded, and others may end lower. In, Ga and Zn count as bonded to O, F or N within 2.65, 2.35 and 2.5 Å, and to Cl within 0.35 more. Two anions are bonded within 2.1 Å, or 2.3 with Cl. A metal's count of O leaves out an added O₂. Its bond to O is broken or made if it passes that length by 0.15 Å on both sides. Coordinates are in Å from the middle of the defect's anions, or from the O that has most of a lone hole, as are a form's distances to the chosen site and to other forms. The film's change leaves out any atom that is added or taken out, with its bonds.", "film's_making": "The film is modelled by 7 cubic, periodic and stoichiometric cells of 177 atoms, with no surface and no hydrogen of their own. A learned potential cooled each from a melt, at 30 K/ps from 1,900 to 700 K, at no pressure. Most compositions were cooled more slowly, but those like this one then tend to crystallise. 1 more of this film's cells was dropped for beginning to crystallise. r²SCAN relaxed the cells to zero pressure, though a cube keeps a shear stress of about 1 GPa, and aged them: it put a vacancy (neutral, and +2) or a proton at each O, or a hydride beside each metal atom, relaxed, undid that and relaxed again, and kept any form that was over 0.04 eV lower with no O–O or metal–metal bond. A wider search can still find lower ones. A sputtered or ALD film isn't made so, and its structure may differ.", "known_errors": "At 30 sites of ten such defects in three compositions, r²SCAN's search was repeated with up to twice the starts and other random shakes. Of their 55 forms, 51 kept their energy within 0.05 eV. The other four differed by 0.3 to 0.5 eV (20 to 35% of r²SCAN's mean gap), two each way, so a search can miss a lower form. In cells four times as large, relaxed again in r²SCAN at the lower cutoff and with no new search, 55 formation energies moved by 0.13 eV, and 39 levels by 0.12 (root mean squares; both about 9% of that gap). Those of charged added O, of two holes and of two trapped electrons moved by up to 0.5. At the same structures, 16 r²SCAN levels differed in VASP by 0.04 eV, and 47 formation energies by 0.08 (root mean squares; 3 and 6% of that gap). From each method's conduction edge, 27 two-electron levels of added O, and of N, F or Cl in an O's place, lay on average 0.60 eV higher in r²SCAN than in the RPA with G₀W₀'s edge, and 0.42 higher in HSE06 (20 and 14% of G₀W₀'s gap). DD-PBE0's and HISS's differed from the RPA's by 2 and 4% of it (root mean squares).", "lab_check": "No energy or level of this defect in an amorphous film was compared with a measurement, so those and their trends with composition are unchecked. We found no sound measured energy of a peroxide of In, Ga or Zn. In crystals, the enthalpies of making Li₂O₂, SrO₂ and BaO₂ from their metals' oxides and O₂ were compared with measured ones, at 298 K and with r²SCAN's harmonic modes. HSE06's were too high by 0.29 eV for each added O (a root mean square; 49% of their size), which misses our bar of 0.2 eV, DD-PBE0's by 49%, HISS's by 41% and r²SCAN's by 27%. HSE06's changes between metals were off by 17% of the measured changes, within our bar of 50%. HSE06's gap of amorphous InGaZnO₄ is 21% under measured ones, and DD-PBE0's and HISS's are 8 to 9% over.", "cell": {"atoms": "In60 Ga6 Zn6 O105", "side_Å": 13.31, "film's_density_g/cm³": 6.57}, "site": "cell 2, site 129, an O that was chosen beside its cell's widest void", "cell's_gap_eV": {"r²SCAN": 1.1, "HSE06": 2.11, "DD-PBE0": 2.8, "HISS": 3.0, "HSE06, relaxed": 2.17}, "calculated_static_permittivity_in_the_correction": 14.6, "charges": [{"charge": "0", "starting_structures": "28, of which 3 shared their charge with a band, or had another spin on the molecule", "it_is": "a triplet O₂ molecule", "bonds": ["O–O at 1.208 Å"], "its_anions": [{"atom": "O", "its_metals_(and_how_many_O_each_has)": "In at 2.64 Å (5 O)", "Bader_charge_e": -0.13, "spin": 0.83}, {"atom": "O", "its_metals_(and_how_many_O_each_has)": "none", "Bader_charge_e": -0.01, "spin": 0.97}], "from_the_chosen_site_Å": 2.5, "film's_change": {"furthest_move": "Zn by 0.38 Å", "bonds_broken": "1 Zn–O"}, "atoms_within_3.5_Å_xyz": "O -0.39 -0.26 -0.38; O 0.39 0.26 0.38; O -0.94 2.35 -0.21; O 2.15 -0.66 -1.26; O -1.57 0.29 2.06; O 0.26 -2.31 1.20; In -1.76 -1.62 1.43; Ga -1.25 1.85 -1.94; In 2.38 -1.69 0.65; O -1.62 0.19 -2.64; O 2.06 2.36 -0.22; O 2.39 -0.21 2.27; In -2.32 2.08 1.28; In 2.48 1.25 -1.97; O -2.06 -2.72 -0.31; O 0.44 1.97 -2.80", "its_own_atoms'_wavenumbers_cm⁻¹": [1545, 239, 215, 201, 175, 97], "formation_energy_eV": {"r²SCAN": 1.03, "HSE06": 1.45, "DD-PBE0": 1.43, "HISS": 1.32, "HSE06, relaxed": 1.43}, "to_add_for_a_free_energy_eV": {"against": "0.2 bar of O₂", "100 °C": 0.66, "250 °C": 0.9}}, {"charge": "−1", "starting_structures": "14", "it_is": "a superoxide ion", "bonds": ["O–O at 1.334 Å"], "its_anions": [{"atom": "O", "its_metals_(and_how_many_O_each_has)": "In at 2.39 Å (4 O), In at 2.56 Å (6 O)", "Bader_charge_e": -0.42, "spin": 0.45}, {"atom": "O", "its_metals_(and_how_many_O_each_has)": "In at 2.33 Å (5 O), In at 2.48 Å (5 O)", "Bader_charge_e": -0.45, "spin": 0.41}], "from_the_chosen_site_Å": 3.69, "film's_change": {"furthest_move": "O by 0.80 Å", "move_over_0.5_Å": "1 O"}, "atoms_within_3.5_Å_xyz": "O -0.07 -0.09 0.66; O 0.07 0.09 -0.66; O -2.50 -0.44 -0.37; In 2.19 -0.51 1.33; In 1.41 1.98 -0.95; O 1.16 -2.22 0.81; In -1.52 -1.30 -1.96; In -2.32 1.62 -0.39; O 1.08 2.47 0.99; O 2.89 0.54 -0.30; O -0.72 2.49 -1.50; In -0.08 1.60 2.57; In -2.47 -1.26 1.52; O 0.55 -2.11 -2.29; Ga 1.32 -2.97 -0.87; O -1.50 -0.01 3.09; O 1.55 0.29 3.09", "its_own_atoms'_wavenumbers_cm⁻¹": [1135, 407, 292, 258, 230, 162], "highest_filled_Kohn–Sham_level,_where_it's_over_the_valence_edge_and_lies_at_the_defect,_from_the_conduction_edge_eV": {"r²SCAN": -0.94, "HSE06, relaxed": -1.93}, "formation_energy_eV": {"r²SCAN": 0.75, "HSE06": 0.97, "DD-PBE0": 0.64, "HISS": 0.23, "HSE06, relaxed": 0.93}, "of_which_the_images'_correction_in_r²SCAN_eV": 0.07, "to_add_for_a_free_energy_eV": {"against": "0.2 bar of O₂", "100 °C": 0.71}}, {"charge": "−2", "starting_structures": "40", "it_is": "a peroxide ion", "bonds": ["O–O at 1.500 Å"], "its_anions": [{"atom": "O", "its_metals_(and_how_many_O_each_has)": "In at 2.20 Å (4 O), In at 2.39 Å (5 O), In at 2.45 Å (5 O)", "Bader_charge_e": -0.72}, {"atom": "O", "its_metals_(and_how_many_O_each_has)": "In at 2.24 Å (5 O), In at 2.38 Å (4 O), In at 2.65 Å (5 O)", "Bader_charge_e": -0.76}], "from_the_chosen_site_Å": 4.54, "film's_change": {"furthest_move": "O by 1.35 Å", "move_over_0.5_Å": "4 O and 1 In", "bonds_broken": "4 In–O and 1 Zn–O", "bonds_made": "3 In–O"}, "its_own_atoms'_wavenumbers_cm⁻¹": [820, 470, 387, 293, 277, 194], "highest_filled_Kohn–Sham_level,_where_it's_over_the_valence_edge_and_lies_at_the_defect,_from_the_conduction_edge_eV": {"HSE06, relaxed": -1.74}, "formation_energy_eV": {"r²SCAN": 0.29, "HSE06": 0.39, "DD-PBE0": -0.24, "HISS": -0.75, "HSE06, relaxed": 0.34}, "of_which_the_images'_correction_in_r²SCAN_eV": 0.34, "to_add_for_a_free_energy_eV": {"against": "0.2 bar of O₂", "100 °C": 0.75}}], "between_the_charges'_forms_in_r²SCAN_Å": {"0 and −1": 6.0, "0 and −2": 6.2, "−1 and −2": 4.0}, "levels_from_the_conduction_edge_eV": {"(0/−2)": {"r²SCAN": -0.37, "HSE06": -0.53, "DD-PBE0": -0.83, "HISS": -1.04, "HSE06, relaxed": -0.55}, "(0/−1)": {"r²SCAN": -0.28, "HSE06": -0.48, "DD-PBE0": -0.79, "HISS": -1.09, "HSE06, relaxed": -0.5}, "(−1/−2)": {"r²SCAN": -0.46, "HSE06": -0.58, "DD-PBE0": -0.88, "HISS": -0.99, "HSE06, relaxed": -0.59}}, "correlation_energy_U,_the_second_electron's_level_less_the_first's_eV": {"r²SCAN": -0.19, "HSE06": -0.09, "DD-PBE0": -0.09, "HISS": 0.1, "HSE06, relaxed": -0.09}, "stablest_of_these_charges_at_the_conduction_edge,_before_any_hop": {"r²SCAN": "−2", "HSE06": "−2", "DD-PBE0": "−2", "HISS": "−2", "HSE06, relaxed": "−2"}, "those_methods_agree_on_it": true, "notes": ["At charge −2, the film doesn't go back once the defect is undone, but in r²SCAN stays 0.07 eV over where it began."], "note_on_the_runs": "A run of rough relaxations has up to four, with the time of all and the steps of the longest.", "run_times": ["rough r²SCAN relaxations of a search, in our DFT code, 8 runs (177 to 179 atoms): 32 to 3,521 s each on 8 vCPUs (AMD EPYC, Intel Xeon).", "rough r²SCAN relaxations of a search, in our DFT code, 28 runs (177 to 179 atoms): 107 to 4,845 s each on 4 vCPUs (AMD EPYC, Intel Xeon).", "relaxations with a learned potential, and not DFT, 2 runs (179 atoms): 6 to 7 s each on one shared H100.", "r²SCAN relaxation and single point, in our DFT code (179 atoms): 1,738 s on 16 vCPUs (Intel Xeon).", "single points in HSE06, DD-PBE0, HISS, with the search for lower states, in our DFT code, 3 runs (179 atoms): 66 to 223 s each on one H100.", "HSE06 relaxation and single point, in our DFT code, 3 runs (179 atoms): 33 to 95 s each on one H100.", "r²SCAN force constants by finite differences, in our DFT code, 4 runs (177 to 179 atoms): 209 to 1,828 s each on 8 vCPUs (AMD EPYC, Intel Xeon).", "r²SCAN relaxation and single point, in our DFT code, 4 runs (177 to 179 atoms): 323 to 795 s each on 8 vCPUs (Intel Xeon).", "the molecule O₂ in each method, in our DFT code (2 atoms): 82 s on one H200.", "single points in HSE06, DD-PBE0, HISS, with the search for lower states, in our DFT code (177 atoms): 40 s on one H200.", "HSE06 relaxation and single point, in our DFT code (177 atoms): 27 s on one H200.", "single points in r²SCAN, HSE06, DD-PBE0, HISS, with the search for lower states, in our DFT code (177 atoms): 156 s on one H200.", "single points in HSE06, with the search for lower states, in our DFT code (177 atoms): 43 s on one H200."]}